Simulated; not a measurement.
{"formula": "Pd2In", "space_group": "Pnma", "property": "optical response and colour of a metal", "method": {"name": "r²SCAN", "program": "dft", "known_error": "In our tests on 21 metals, its reflectance near 633 nm missed the measured one by 4 percentage points in the median, but by 19 to 28 in copper, TiN and AuAl₂, and in an earlier test by 38 in VN."}, "notes": ["The spectrum is that of independent particles, without local fields or spin–orbit coupling. The free electrons' damping isn't calculated, but taken as 0.1 eV. The transitions between bands are smeared by 0.1 eV, and their lifetimes, which would smooth peaks and dips, are left out.", "A reflectance is a flat surface's at normal incidence, and the colour is that of its mirror reflection in daylight. They and ε are means over polarisations. The film is free-standing and has that mean ε, and the sunlight is AM1.5G. The sphere is far smaller than the wavelength, and a value for a range is a mean over photon energy.", "The lowest plasmon is taken as the first energy at which ε₁ rises through zero with an ε₂ under 2, or under 5 if that zero is sharp."], "values": {"unscreened_plasma_energy_of_free_electrons_eV": 5.26, "least_unscreened_plasma_energy_over_polarisations_eV": 3.68, "polarisation_of_plasmon_and_onset": "along c", "lowest_plasmon_eV": null, "interband_onset_eV": null, "reflectance_percent": {"450 nm": 52, "550 nm": 58, "633 nm": 65, "650 nm": 65}, "permittivity_at_633_nm": {"ε1": -9.5, "ε2": 14}, "interband_ε2": {"0.5 eV": 56, "0.75 eV": 34, "1 eV": 43, "1.25 eV": 32, "1.5 eV": 21, "2 eV": 13, "3 eV": 8.3, "5 eV": 6.0}, "plasmonic_quality_−ε1/ε2_at_633_nm": 0.66, "colour_CIELAB": {"L*": 81, "a*": 2, "b*": 7, "C*": 7}, "sunlight_absorbed_by_an_opaque_piece_percent": 34, "daylight_through_a_10_nm_film_percent": 33, "width_of_hyperbolic_range_eV": 0.0, "absorption_of_a_small_sphere_in_water_um2_per_um3": {"400 to 700 nm": 24, "700 to 1350 nm": 4.4}, "mean_interband_ε2_from_800_to_2500_nm": 35}, "structure": {"cell": {"a": 5.664, "b": 4.216, "c": 8.305}, "sites": [["Pd", "4c", 0.0701, 0.25, 0.2299], ["Pd", "4c", 0.1564, 0.25, 0.5723], ["In", "4c", 0.1765, 0.25, 0.8997]], "relaxed_in": "r²SCAN", "starting_structure": "a calculated one from the Materials Project"}, "ground_state": {"method": "r²SCAN", "program": "dft", "energy_above_hull_meV_per_atom": 0, "magnetic_order": "none"}, "notes_on_the_results": {"notes": ["The free electrons' plasma energy is 5.26 eV (3.7 along a, 5.3 along b and 6.4 along c). The plasmon is given for light polarised along c, where the crystal conducts best. That polarisation's ε₁ first rises through zero at 4.12 eV, but with an ε₂ of 6.1 that is too damped to count as a plasmon. That polarisation has no plasmon up to 24 eV.", "For light polarised along c, the ε₂ of the transitions between bands is already over 1 at 0.3 eV, the lowest energy that is looked at, so no onset is given.", "At 633 nm, depending on the polarisation, it reflects 63% along a, 63% along b and 68% along c, a contrast of 5 points.", "The absorption of a small sphere of it in water has no strong, clear peak between 0.5 and 5 eV, but rises to 70 μm² per μm³ by 5 eV. The sphere's plasmon needs ε₁ near −3.5 and a small ε₂.", "From 6.65 eV to 8 eV, the highest that is looked at, ε₁ is negative for one polarisation and positive for another, and that is the widest of several such stretches. But to count as hyperbolic it has to be larger in size than ε₂ in both, and no such range is 0.05 eV wide. Within that stretch it comes nearest at 7.85 eV, where ε is −0.18 + 3.8i along a, 0.30 + 4.1i along b and −0.29 + 4.0i along c."]}, "run_times": {"this_property": ["r²SCAN single point with independent-particle optics (12 atoms, 320 k-points, 100 empty bands): 28 min on 16 vCPUs (AMD EPYC)."]}}